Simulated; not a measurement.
{"formula": "Mg2Al3VS8", "space_group": "R-3m", "property": "band gap", "method": {"name": "HSE06, without phonons or spin–orbit coupling", "program": "dft", "known_error": "In our tests on 44 magnetic insulators of 3d metals, HSE06 missed the measured gap, mostly an edge of absorption, by 0.7 eV on average, and was usually too wide."}, "notes": ["Whether the gap is direct is judged in the zone of the magnetic cell, which is twice as large as the crystal's primitive cell and folds its bands.", "HSE06 can open a false gap in a magnetic chalcogenide, pnictide or intermetallic compound of V, Cr, Fe, Co or Ni that is really a metal, or make a real gap far too wide: in one of our tests three times the measured one.", "The remaining notes are on the crystal's structure and ground state.", "r²SCAN can choose the wrong magnetic order, or give one to a crystal that really has none."], "caution": "The crystal's structure or ground state is in some doubt; see the notes after the results.", "values": {"band_gap_eV": 2.38, "gap_type": "direct", "least_direct_gap_eV": 2.38}, "structure": {"cell": {"a": 7.201, "c": 17.758}, "sites": [["Mg", "6c", 0, 0, 0.3744], ["Al", "9d", 0.5, 0, 0.5], ["V", "3a", 0, 0, 0], ["S", "6c", 0, 0, 0.2379], ["S", "18h", 0.1517, 0.8483, 0.0884]], "relaxed_in": "r²SCAN", "starting_structure": "a calculated one from the Materials Project"}, "ground_state": {"method": "r²SCAN", "program": "dft", "energy_above_hull_meV_per_atom": 33, "band_gap_eV": 0.76, "magnetic_order": "antiferromagnetic"}, "notes_on_the_results": {"notes": ["The remaining notes are on the crystal's structure and ground state.", "In its magnetic order, a distortion strains the crystal by up to 0.5% and shifts atoms by up to 0.02 Å, which is averaged out in the structure that is given."]}, "run_times": {"this_property": ["HSE06 single point with band energies (28 atoms, 18 k-points, bands at 7 k-points, spin-polarised): 2.8 min on 16 vCPUs (AMD EPYC)."]}}